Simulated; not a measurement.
{"material": "Si₀.₈₇₅Ge₀.₁₂₅/Ge on Ge(001)", "family": "junctions of silicon, germanium and tin", "design": {"substrate": "Ge", "face": "001", "first": "Si0.875Ge0.125", "second": "Ge"}, "junction": "Si₀.₈₇₅Ge₀.₁₂₅/Ge on Ge(001)", "substrate": "Ge", "face": "001", "method": "VASP. Each layer is strained to the substrate's lattice and relaxed in r²SCAN+rVV10. Its band edges are HSE06's, plus the shift that spin–orbit coupling gives the valence edge in r²SCAN. A superlattice of the two, relaxed in r²SCAN, lines them up. An alloy's conduction edge is the centre of its lowest unfolded valley. Its valence edge comes from the centre of its cell's three top levels, split again by the standard three-band formula, with its parents' calculated splitting under this strain and the cell's own strength of spin–orbit coupling.", "check_against_measurements": {"summary": "Against 19 measured junctions on (001), the barrier for holes missed by 0.10 eV on average, which passed narrowly. Most were measured by only one laboratory each, 17 have pure silicon as one side, and only three differ in tin, by up to 10%. The four barriers for electrons all join silicon to alloys with at most 35% germanium, so those in germanium-rich or tin alloys are unchecked, as are junctions of germanium with its tin alloys, the (110) face and the gaps.", "properties": {"barrier for holes": {"bar": "met", "least_change_taken_as_resolved": "0.2 eV"}, "barrier for electrons": {"bar": "missed, with only four measured junctions against the six needed, though those were 0.05 eV off on average", "least_change_taken_as_resolved": "0.2 eV"}}}, "limits": "The atoms are at rest and the interfaces abrupt. Each layer is taken as coherent and uniform, whether or not it could be grown so. This method's gaps are mostly too small, by up to about 0.3 eV in cubic III–V compounds, 0.5 in cubic II–VI ones and 0.9 in ZnO, so it can close a narrow gap that is really open. Against the centre of the top levels in cells of 256 atoms, in r²SCAN without spin–orbit coupling, an alloy's valence edge was mostly within 0.04 eV, but up to 0.12 too low in alloys of very unlike anions, whose highest, partly localised level lay up to 0.18 above it. The small cell also mixes the valleys, so the conduction edge can lie 0.3 eV above the cell's lowest level, and is then uncertain by about 0.1.", "definition": "A barrier is the step in energy that a carrier meets in passing from the first layer into the second, as the mean of the superlattice's two interfaces. For electrons it is the second layer's conduction edge less the first's, and for holes the first layer's valence edge less the second's.", "barriers_eV": {"HSE06": {"electrons": 0.673, "holes": -0.358}, "HSE06 with spin–orbit coupling": {"electrons": 0.673, "holes": -0.451}}, "alignment_as_calculated": "of type II, with electrons in the first layer and holes in the second, whose edges lie 0.04 eV apart (within the method's error of touching)", "first_layer": {"material": "Si0.875Ge0.125", "cell": "one special quasirandom structure of 32 atoms", "unstrained_a_by_Vegards_law_A": 5.459, "mean_strain_in_plane_percent": 3.5, "strain_along_growth_axis_percent": -2.81, "mean_tensile_stress_in_plane_GPa": 5.7, "mean_bond_lengths_A": {"Ge–Ge": 2.464, "Si–Ge": 2.423, "Si–Si": 2.389}, "band_gap_eV": {"HSE06": 0.497, "HSE06 with spin–orbit coupling": 0.494}, "HSE06_valleys_above_conduction_edge_eV": {"Δ": [0.57, 0.57, 0.0], "X": [0.66, 0.67, 0.18], "L": [0.97, 0.96, 0.97, 0.96], "Γ": [2.28]}, "splitting_of_top_two_valence_bands_from_its_parents_under_this_strain_eV": 0.419, "small_cells_own_highest_level_above_the_valence_edge_eV": -0.008, "structure_before_relaxing": {"cell_A": [[7.99, 0.0, 0.0], [0.0, 7.99, 0.0], [0.0, 0.0, 10.571]], "symbols": ["Si", "Si", "Si", "Si", "Si", "Si", "Si", "Si", "Si", "Si", "Si", "Si", "Si", "Si", "Si", "Si", "Si", "Si", "Si", "Ge", "Si", "Ge", "Si", "Ge", "Si", "Si", "Si", "Si", "Si", "Si", "Ge", "Si"], "positions_A": [[0.0, 0.0, 0.661], [1.998, 0.0, 1.982], [1.998, 1.998, 3.303], [0.0, 1.998, 4.625], [0.0, 0.0, 5.946], [1.998, 0.0, 7.267], [1.998, 1.998, 8.589], [0.0, 1.998, 9.91], [0.0, 3.995, 0.661], [1.998, 3.995, 1.982], [1.998, 5.993, 3.303], [0.0, 5.993, 4.625], [0.0, 3.995, 5.946], [1.998, 3.995, 7.267], [1.998, 5.993, 8.589], [0.0, 5.993, 9.91], [3.995, 0.0, 0.661], [5.993, 0.0, 1.982], [5.993, 1.998, 3.303], [3.995, 1.998, 4.625], [3.995, 0.0, 5.946], [5.993, 0.0, 7.267], [5.993, 1.998, 8.589], [3.995, 1.998, 9.91], [3.995, 3.995, 0.661], [5.993, 3.995, 1.982], [5.993, 5.993, 3.303], [3.995, 5.993, 4.625], [3.995, 3.995, 5.946], [5.993, 3.995, 7.267], [5.993, 5.993, 8.589], [3.995, 5.993, 9.91]]}, "structure_after_relaxing": {"cell_A": [[7.99, 0.0, 0.0], [0.0, 7.99, 0.0], [0.0, 0.0, 10.611]], "symbols": ["Si", "Si", "Si", "Si", "Si", "Si", "Si", "Si", "Si", "Si", "Si", "Si", "Si", "Si", "Si", "Si", "Si", "Si", "Si", "Ge", "Si", "Ge", "Si", "Ge", "Si", "Si", "Si", "Si", "Si", "Si", "Ge", "Si"], "positions_A": [[0.004, -0.0, 0.662], [1.99, -0.004, 1.994], [1.973, 2.001, 3.29], [0.008, 2.0, 4.63], [0.029, -0.001, 5.937], [1.99, -0.007, 7.295], [1.973, 1.998, 8.6], [0.004, 2.002, 9.951], [0.008, 3.996, 0.668], [1.99, 3.999, 1.995], [1.994, 5.989, 3.317], [0.004, 5.989, 4.638], [0.004, 3.995, 5.958], [1.99, 4.002, 7.296], [1.993, 5.992, 8.628], [0.029, 5.989, 9.974], [3.991, -0.021, 0.689], [6.0, -0.007, 1.989], [6.017, 1.997, 3.295], [3.988, 2.001, 4.632], [3.967, -0.021, 5.964], [6.001, 0.019, 7.274], [6.018, 2.023, 8.62], [3.991, 2.002, 9.952], [3.987, 4.017, 0.695], [6.0, 4.003, 1.99], [5.997, 5.993, 3.322], [3.991, 5.989, 4.64], [3.992, 4.016, 5.985], [6.0, 3.978, 7.276], [5.996, 5.966, 8.651], [3.966, 5.989, 9.976]]}}, "second_layer": {"material": "Ge", "cell": "four atoms", "unstrained_a_by_Vegards_law_A": 5.65, "mean_strain_in_plane_percent": 0.0, "strain_along_growth_axis_percent": 0.0, "mean_tensile_stress_in_plane_GPa": -0.0, "mean_bond_lengths_A": {"Ge–Ge": 2.447}, "band_gap_eV": {"HSE06": 0.812, "HSE06 with spin–orbit coupling": 0.716}, "HSE06_valleys_above_conduction_edge_eV": {"L": [-0.0, -0.0, 0.0, 0.0], "Γ": [0.09], "Δ": [0.24, 0.24, 0.24], "X": [0.44, 0.44, 0.44]}, "r2SCAN_splitting_of_top_two_valence_bands_eV": 0.0, "structure_before_relaxing": {"cell_A": [[3.995, 0.0, 0.0], [0.0, 3.995, 0.0], [0.0, 0.0, 5.65]], "symbols": ["Ge", "Ge", "Ge", "Ge"], "positions_A": [[0.0, 0.0, 0.706], [1.998, 0.0, 2.119], [1.998, 1.998, 3.531], [0.0, 1.998, 4.944]]}, "structure_after_relaxing": {"cell_A": [[3.995, 0.0, 0.0], [0.0, 3.995, 0.0], [0.0, 0.0, 5.65]], "symbols": ["Ge", "Ge", "Ge", "Ge"], "positions_A": [[0.0, 0.0, 0.706], [1.998, 0.0, 2.119], [1.998, 1.998, 3.531], [0.0, 1.998, 4.944]]}}, "superlattice_before_relaxing": {"cell_A": [[7.99, 0.0, 0.0], [0.0, 7.99, 0.0], [0.0, 0.0, 32.867]], "symbols": ["Si", "Si", "Si", "Si", "Si", "Si", "Si", "Si", "Si", "Si", "Si", "Si", "Si", "Si", "Si", "Si", "Si", "Si", "Si", "Ge", "Si", "Ge", "Si", "Ge", "Si", "Si", "Si", "Si", "Si", "Si", "Ge", "Si", "Si", "Si", "Si", "Si", "Si", "Si", "Si", "Si", "Si", "Si", "Si", "Ge", "Si", "Si", "Si", "Si", "Ge", "Ge", "Ge", "Ge", "Ge", "Ge", "Ge", "Ge", "Ge", "Ge", "Ge", "Ge", "Ge", "Ge", "Ge", "Ge", "Ge", "Ge", "Ge", "Ge", "Ge", "Ge", "Ge", "Ge", "Ge", "Ge", "Ge", "Ge", "Ge", "Ge", "Ge", "Ge", "Ge", "Ge", "Ge", "Ge", "Ge", "Ge", "Ge", "Ge", "Ge", "Ge", "Ge", "Ge", "Ge", "Ge", "Ge", "Ge"], "positions_A": [[0.004, 7.99, 0.662], [1.99, 7.987, 1.994], [1.973, 2.001, 3.29], [0.008, 2.0, 4.63], [0.029, 7.99, 5.937], [1.99, 7.984, 7.295], [1.973, 1.998, 8.6], [0.004, 2.002, 9.951], [0.008, 3.996, 0.668], [1.99, 3.999, 1.995], [1.994, 5.989, 3.317], [0.004, 5.989, 4.638], [0.004, 3.995, 5.958], [1.99, 4.002, 7.296], [1.993, 5.992, 8.628], [0.029, 5.989, 9.974], [3.991, 7.97, 0.689], [6.0, 7.983, 1.989], [6.017, 1.997, 3.295], [3.988, 2.001, 4.632], [3.967, 7.969, 5.964], [6.001, 0.019, 7.274], [6.018, 2.023, 8.62], [3.991, 2.002, 9.952], [3.987, 4.017, 0.695], [6.0, 4.003, 1.99], [5.997, 5.993, 3.322], [3.991, 5.989, 4.64], [3.992, 4.016, 5.985], [6.0, 3.978, 7.276], [5.996, 5.966, 8.651], [3.966, 5.989, 9.976], [0.004, 7.99, 11.273], [1.99, 7.987, 12.606], [1.973, 2.001, 13.901], [0.008, 2.0, 15.241], [0.008, 3.996, 11.28], [1.99, 3.999, 12.607], [1.994, 5.989, 13.929], [0.004, 5.989, 15.249], [3.991, 7.97, 11.3], [6.0, 7.983, 12.6], [6.017, 1.997, 13.906], [3.988, 2.001, 15.244], [3.987, 4.017, 11.306], [6.0, 4.003, 12.601], [5.997, 5.993, 13.934], [3.991, 5.989, 15.251], [7.99, 7.99, 16.623], [1.998, 7.99, 18.036], [1.998, 1.998, 19.448], [7.99, 1.998, 20.861], [7.99, 7.99, 22.273], [1.998, 7.99, 23.686], [1.998, 1.998, 25.098], [7.99, 1.998, 26.511], [7.99, 7.99, 27.923], [1.998, 7.99, 29.336], [1.998, 1.998, 30.748], [7.99, 1.998, 32.161], [7.99, 3.995, 16.623], [1.998, 3.995, 18.036], [1.998, 5.993, 19.448], [7.99, 5.993, 20.861], [7.99, 3.995, 22.273], [1.998, 3.995, 23.686], [1.998, 5.993, 25.098], [7.99, 5.993, 26.511], [7.99, 3.995, 27.923], [1.998, 3.995, 29.336], [1.998, 5.993, 30.748], [7.99, 5.993, 32.161], [3.995, 7.99, 16.623], [5.993, 7.99, 18.036], [5.993, 1.998, 19.448], [3.995, 1.998, 20.861], [3.995, 7.99, 22.273], [5.993, 7.99, 23.686], [5.993, 1.998, 25.098], [3.995, 1.998, 26.511], [3.995, 7.99, 27.923], [5.993, 7.99, 29.336], [5.993, 1.998, 30.748], [3.995, 1.998, 32.161], [3.995, 3.995, 16.623], [5.993, 3.995, 18.036], [5.993, 5.993, 19.448], [3.995, 5.993, 20.861], [3.995, 3.995, 22.273], [5.993, 3.995, 23.686], [5.993, 5.993, 25.098], [3.995, 5.993, 26.511], [3.995, 3.995, 27.923], [5.993, 3.995, 29.336], [5.993, 5.993, 30.748], [3.995, 5.993, 32.161]]}, "superlattice_after_relaxing": {"cell_A": [[7.99, 0.0, 0.0], [0.0, 7.99, 0.0], [0.0, 0.0, 32.867]], "symbols": ["Si", "Si", "Si", "Si", "Si", "Si", "Si", "Si", "Si", "Si", "Si", "Si", "Si", "Si", "Si", "Si", "Si", "Si", "Si", "Ge", "Si", "Ge", "Si", "Ge", "Si", "Si", "Si", "Si", "Si", "Si", "Ge", "Si", "Si", "Si", "Si", "Si", "Si", "Si", "Si", "Si", "Si", "Si", "Si", "Ge", "Si", "Si", "Si", "Si", "Ge", "Ge", "Ge", "Ge", "Ge", "Ge", "Ge", "Ge", "Ge", "Ge", "Ge", "Ge", "Ge", "Ge", "Ge", "Ge", "Ge", "Ge", "Ge", "Ge", "Ge", "Ge", "Ge", "Ge", "Ge", "Ge", "Ge", "Ge", "Ge", "Ge", "Ge", "Ge", "Ge", "Ge", "Ge", "Ge", "Ge", "Ge", "Ge", "Ge", "Ge", "Ge", "Ge", "Ge", "Ge", "Ge", "Ge", "Ge"], "positions_A": [[-0.001, 7.984, 0.676], [1.994, 7.984, 1.986], [1.973, 2.003, 3.278], [0.01, 2.001, 4.625], [0.03, 7.989, 5.932], [1.99, 7.984, 7.292], [1.973, 1.998, 8.597], [0.005, 2.003, 9.947], [-0.003, 4.001, 0.673], [1.994, 4.001, 1.977], [1.997, 5.987, 3.31], [0.005, 5.989, 4.63], [0.005, 3.996, 5.953], [1.99, 4.002, 7.293], [1.993, 5.992, 8.625], [0.03, 5.989, 9.972], [3.996, 7.988, 0.685], [5.996, 7.986, 1.993], [6.017, 1.997, 3.297], [3.985, 2.001, 4.628], [3.965, 7.969, 5.961], [6.001, 0.02, 7.27], [6.017, 2.024, 8.618], [3.99, 2.003, 9.951], [3.998, 3.997, 0.682], [5.996, 3.999, 1.992], [5.994, 5.993, 3.32], [3.991, 5.988, 4.638], [3.99, 4.015, 5.982], [6.0, 3.977, 7.272], [5.997, 5.966, 8.647], [3.965, 5.989, 9.975], [0.004, 7.991, 11.268], [1.989, 7.988, 12.602], [1.97, 1.996, 13.907], [-0.003, 1.997, 15.234], [0.01, 3.996, 11.277], [1.989, 3.998, 12.613], [1.99, 5.995, 13.93], [-0.001, 5.993, 15.242], [3.99, 7.97, 11.297], [6.001, 7.982, 12.592], [6.02, 1.997, 13.892], [3.997, 1.997, 15.23], [3.985, 4.017, 11.306], [6.001, 4.004, 12.594], [6.0, 5.993, 13.924], [3.996, 5.994, 15.232], [7.989, 7.991, 16.6], [1.993, 7.987, 18.027], [1.997, 1.998, 19.438], [7.991, 1.998, 20.855], [7.99, 7.992, 22.274], [1.998, 7.991, 23.688], [1.998, 1.997, 25.103], [7.99, 1.997, 26.519], [7.991, 7.99, 27.935], [1.998, 7.991, 29.351], [1.999, 1.997, 30.769], [7.989, 1.996, 32.188], [7.989, 3.995, 16.599], [1.993, 3.999, 18.027], [1.994, 5.993, 19.444], [7.991, 5.993, 20.862], [7.99, 3.994, 22.274], [1.998, 3.995, 23.688], [1.998, 5.993, 25.103], [7.99, 5.993, 26.518], [7.991, 3.995, 27.935], [1.998, 3.994, 29.351], [2.0, 5.993, 30.764], [7.989, 5.993, 32.178], [3.996, 7.965, 16.62], [5.997, 7.987, 18.028], [5.993, 1.998, 19.439], [3.995, 1.998, 20.854], [3.995, 7.991, 22.271], [5.992, 7.991, 23.688], [5.993, 1.997, 25.103], [3.995, 1.998, 26.518], [3.995, 7.991, 27.934], [5.992, 7.991, 29.35], [5.992, 1.997, 30.768], [3.996, 1.996, 32.189], [3.996, 4.021, 16.619], [5.997, 3.999, 18.028], [5.997, 5.993, 19.445], [3.995, 5.993, 20.856], [3.995, 3.995, 22.272], [5.992, 3.995, 23.688], [5.993, 5.993, 25.103], [3.995, 5.993, 26.519], [3.995, 3.994, 27.934], [5.992, 3.994, 29.351], [5.991, 5.993, 30.763], [3.996, 5.993, 32.188]]}, "run_times": ["r²SCAN+rVV10 relaxation of a strained layer in VASP, 2 runs (4 to 32 atoms): 76 to 725 s each on 16 vCPUs (AMD EPYC, Intel Xeon).", "r²SCAN and HSE06 levels of a strained layer in VASP, 2 runs (4 to 32 atoms): 237 to 497 s each on 16 vCPUs (Intel Xeon).", "r²SCAN levels of a strained layer, without and with spin–orbit coupling, in VASP, 2 runs (4 to 32 atoms): 44 to 276 s each on 16 vCPUs (AMD EPYC, Intel Xeon).", "r²SCAN relaxation of the superlattice in VASP (96 atoms): 554 s on 60 vCPUs (Intel Xeon)."]}